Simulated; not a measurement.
{"formula": "VBr2·2H2O", "space_group": "C2/m", "property": "relaxed structure and formation energy", "method": {"name": "r²SCAN+U+rVV10 (U = 1 eV on V)", "program": "dft", "known_error": "On molecular and organic crystals with hydrogen in our tests, none with a Hubbard U, it put 14 formation energies 0.1 eV per atom below their measured enthalpies, and made volumes 5% too small, on average. Its competing phases and elements may have used any of our builds. Put on one zero, their energies agreed within 0.13 meV per atom in nine of ten, but about one magnetic run in fifty ended in another state."}, "notes": ["A learned potential took the relaxation's first steps, and DFT finished it. No distortion of lower symmetry was looked for, except any that an order of spins or orbitals brings, so the crystal may be unstable against one.", "The hull is built from a list of measured and predicted phases of these elements, in the same method. Most of those were relaxed by a learned potential and then loosely by DFT, which in a few left the potential's cell as it was.", "The energies of the metals with a U, and of O₂, F₂ and Cl₂, each have a shift that is fitted to measured formation enthalpies.", "The formation energy leaves out zero-point energy, which matters with so much hydrogen.", "Our list of phases has no other structure of this formula, so none was compared.", "Its gap is called direct or indirect in the zone of the magnetic cell, which is twice as large as the crystal's primitive cell and folds its bands.", "In our tests on oxides, the gap in r²SCAN with a U missed measured ones by 0.5 eV on average, and was about as often too wide as too narrow.", "r²SCAN+U+rVV10 can choose the wrong magnetic order, or give one to a crystal that really has none."], "values": {"formation_energy_eV_per_atom": -1.153, "energy_above_hull_meV_per_atom": 0, "band_gap_eV": 2.82, "gap_is_direct": false, "least_direct_gap_eV": 2.86, "density_g_per_cm3": 3.27, "volume_Å3_per_atom": 13.94, "magnetic_order": "antiferromagnetic", "kind_of_order_is_decided_in_this_method": true, "net_moment_μB_per_formula_unit": 0.0, "dimensions_of_bonding": 1, "is_polar": false, "nearest_neighbours_Å": {"O–H": 0.97, "V–O": 2.11, "H–Br": 2.37}, "neighbours": {"V": "2 O at 2.11 Å (180° apart) and 4 Br (2 at 2.63 and 2 at 2.67 Å) [VO₂Br₄ octahedron]", "O": "2 H at 0.97 Å (107° apart) and 1 V at 2.11 Å", "H": "1 O at 0.97 Å, facing 1 Br at 2.37 Å (O–H···Br 167°)", "Br": "2 H at 2.37 Å (bonded to other atoms) and 2 V at 2.63 and 2.67 Å (V–Br–V 90°)"}, "shortest_distances_of_other_pairs_Å": {"V–V": 3.75}, "lowest_mixture_of_other_formulas": [{"formula": "VBr3·6H2O", "space_group": "P2_1/c", "share_of_atoms": 0.652, "formation_energy_eV_per_atom": -1.131, "structure_is_by_analogy": true}, {"formula": "VBr2", "space_group": "P-3m1", "share_of_atoms": 0.2, "formation_energy_eV_per_atom": -1.209, "structure_is_from": "the Materials Project"}, {"formula": "V(OH)3", "space_group": "R-3", "share_of_atoms": 0.104, "formation_energy_eV_per_atom": -1.631, "structure_is_by_analogy": true}, {"formula": "H2", "share_of_atoms": 0.044}], "energy_above_that_mixture_meV_per_atom": -5}, "structure": {"cell": {"a": 7.553, "b": 8.934, "c": 3.749, "beta": 97.33}, "sites": [["V", "2a", 0, 0, 0], ["O", "4g", 0, 0.2363, 0], ["H", "8j", 0.0805, 0.3008, 0.1541], ["Br", "4i", 0.2497, 0, 0.5577]], "relaxed_in": "r²SCAN+U+rVV10 (U = 1 eV on V)", "before_relaxation": {"source": "a calculated one from the Alexandria database", "space_group": "C2/m", "cell": {"a": 8.131, "b": 9.094, "c": 3.921, "beta": 103.33}, "sites": [["V", "2a", 0, 0, 0], ["O", "4g", 0, 0.2368, 0], ["H", "8j", 0.0855, 0.3011, 0.1455], ["Br", "4i", 0.2355, 0, 0.6071]]}}, "notes_on_the_results": {"notes": ["Through its 2 O and 4 Br, V shares edges with 2 V.", "The strongest bonds, judged by their lengths, form chains, and the shortest contact between those is H–Br at 2.37 Å. Between atoms other than H it is O–Br at 3.33 Å.", "The formation energy is relative to V's fitted energy, O₂'s fitted energy, H₂ molecules and solid Br₂.", "Occupations of the d shells' natural orbitals, out of 1 for each spin, with U = 1 eV on V: V, majority 0.99 × 3, 0.16, 0.14 and minority 0.12 × 2, 0.04, 0.03, 0.02."]}, "run_times": {"relaxation_and_ground_state": ["The learned potential PET-OMat, first guess at the structure, which DFT may not use (9 atoms): 12 s on 4 vCPUs (AMD EPYC).", "r²SCAN+U+rVV10 single point, 9 runs: from 6 s (9 atoms, 54 k-points, light settings) to 16 s (9 atoms, 144 k-points, spin-polarised, light settings) on 4 vCPUs (Intel Xeon), summing to 98 s.", "r²SCAN+U+rVV10 single point, 6 runs (spin-polarised, light settings): from 5 s (18 atoms, 32 k-points) to 8 s (36 atoms, 16 k-points) on 16 vCPUs (Intel Xeon), summing to 39 s.", "r²SCAN+U+rVV10 relaxation, 8 runs (spin-polarised): from 7 s (9 atoms, 72 k-points, 2 steps) to 25 s (9 atoms, 75 k-points, 10 steps) on 16 vCPUs (Intel Xeon), summing to 1.8 min.", "r²SCAN+U+rVV10 single point with band energies, 2 runs (18 atoms, 180 k-points, spin-polarised): 13 s (bands at 32 k-points) and 18 s (bands at 88 k-points) on 16 vCPUs (Intel Xeon).", "Together these used 55 vCPU-minutes."]}}